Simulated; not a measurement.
{"formula": "ZrCo3Si2", "space_group": "P6/mmm", "property": "orbital make-up of the electronic states", "method": {"name": "r²SCAN, with Löwdin's projections of the states", "program": "our DFT code", "known_error": "In our tests on 61 crystals, our DFT code and VASP agreed within 0.05 eV on a centre and 1 point on a share nine times in ten, but another choice of orbitals often changes a share by 10 to 60% of itself, and typically moves a centre by 0.1 eV, or by 0.3 for an early metal's d and 0.7 for a metal's p."}, "notes": ["Our DFT code projects the states on free atoms' orbitals, made orthogonal by Löwdin's method, and our own script averages over energy, so counts and shares are approximate.", "A shell's centre is the mean energy of the middle 80% of its filled states, over all its element's atoms, and its marks are the means around their 10% and 90% points. Its count includes its share of the bonds, so a formally empty shell has one too.", "Energies are from the Fermi level, and states are counted down to −12 eV, or −17 for Zr 4d and Si 3p. A shell may have gaps between its marks, so its centre is a mean and needn't be a level. Weight in a distant band can pull a mark far out, and the centre too.", "Densities of states are of both spins, and are converged to about 5%, except beside narrow peaks and in dips. Those at the Fermi level are averaged over about 0.1 eV, so beside a steep edge they take in its tail.", "The rest of the states lies in shells that aren't named, such as most elements' outer s, or in no orbital, as between the atoms. Most metals' empty p shells aren't projected on, so their neighbours' counts and shares take in part of that weight.", "The remaining notes are on the crystal's structure and ground state.", "r²SCAN puts the magnetic metals Cr, Fe and Co too low in energy beside many of their compounds, so one that has been made can seem unstable, most of all where that element is among its competing phases."], "values": {"filled_shells": {"Zr 4d": {"electrons_per_atom": 3.1, "centre_eV": -2.83, "lower_mark_eV": -7.0, "upper_mark_eV": -1.0}, "Co 3d": {"electrons_per_atom": 8.0, "centre_eV": -2.13, "lower_mark_eV": -4.3, "upper_mark_eV": -0.7}, "Si 3p": {"electrons_per_atom": 2.9, "centre_eV": -4.58, "lower_mark_eV": -7.7, "upper_mark_eV": -1.7}}, "states_at_the_fermi_level_per_eV_per_atom": 0.45, "mean_states_per_eV_per_atom_in_ranges_from_the_fermi_level": {"−1.5 to 0 eV": 1.11, "−0.3 to 0 eV": 0.48, "0 to 0.3 eV": 0.55, "0 to 1.5 eV": 0.67}, "shares_at_the_fermi_level_percent": {"Co 3d": 61, "Zr 4d": 14, "Si 3p": 14, "the rest": 11}, "states_at_the_fermi_level_per_eV_per_atom_of_its_element": {"Zr 4d": 0.38, "Co 3d": 0.55, "Si 3p": 0.19}}, "structure": {"cell": {"a": 4.964, "c": 3.535}, "sites": [["Zr", "1a", 0, 0, 0], ["Co", "3g", 0.5, 0, 0.5], ["Si", "2c", "1/3", "2/3", 0]], "relaxed_in": "r²SCAN", "starting_structure": "a calculated one from the Alexandria database"}, "ground_state": {"method": "r²SCAN", "program": "our DFT code", "energy_above_hull_meV_per_atom": 41, "magnetic_order": "none"}, "notes_on_the_results": {"notes": ["Within 1.5 eV of the Fermi level the density of states, per eV and atom and averaged over about 0.1 eV, is highest (1.64) at −1.15 eV. Within 1.5 eV of the Fermi level it is lowest (0.41) at +1.30 eV.", "The remaining notes are on the crystal's structure and ground state.", "Another structure of this formula, one from Alexandria in space group C2/m, lies 14 meV per atom below the crystal."]}, "run_times": {"this_property": ["Our DFT code, r²SCAN single point with density of states (6 atoms, 640 k-points, 4,275-point k-mesh for the density of states): 30 s on 4 vCPUs (Intel Xeon)."]}}